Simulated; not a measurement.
{"material": "amorphous Si₆₂Mg₃₈ oxide", "family": "silicate glasses and oxynitrides", "design": {"base": "Si", "second": "Mg", "second_percent": 38, "third": null, "third_percent": 0, "fourth": null, "fourth_percent": 0, "nitrogen": 0}, "nominal_atomic_percent": {"Mg": 14.5, "O": 61.83, "Si": 23.66}, "method": "One cell of this glass, which learned potentials quenched from the melt and DFT then relaxed. One cell's values scatter about the glass's. Springs kept the hot anions from pairing. So fast a quench leaves more disorder than a real glass has, and the composition may really crystallise or unmix. VASP then calculated the cells in r²SCAN+rVV10 at one k-point, without spin. A cell counts as relaxed if no force is over 0.15 eV/Å. A learned potential proposes how the ions follow a strain or a field, and directions in which it slides are pinned. That can leave one cell's modulus a fifth too high. The moduli are Voigt's averages, an upper bound. Neighbours are counted within 1.32 times the cation's usual distance to its three nearest anions, and their means are over the cations. The mean bond length averages each kind of bond's median. The formation energy is from the elements' crystals and molecules, whose runs had their own cutoff and k-meshes, with no correction. The electrons' responses are plain r²SCAN's. The spectrum is of independent electrons on a finer mesh, with the empty bands raised by HSE06's shift. Tauc's line is fitted where α is 30,000 to 200,000 per cm, and no gap is given where it ends well below the cells' lowest transitions. The index is at 633 nm, from ε∞ in a finite field, with that spectrum's dispersion.", "check_against_measurements": {"summary": "Against measurements on dense films and bulk glasses of oxides and oxynitrides, this method's mean error, and its root-mean-square error in a change, were: density 1% low and 5% (45 cases); Young's modulus 18% low and 21% (29 cases); index 1% high and 3% (34 cases); dielectric constant κ 3% low and 37% (76 cases); Tauc gap 13% low and 23% (31 cases, and 1 with no value). Over amorphous materials of all sorts, they were 1% high and 2% for 50 bond lengths, and 1% high and 13% for 53 coordination numbers. No formation energy or thermal conductivity was compared.", "properties": {"density": {"bar": "met", "least_change_taken_as_resolved": "12%"}, "Young's modulus": {"bar": "missed, with an error in a change of 21% (23% among films), against a bar of 11% and 64% for predicting no change", "least_change_taken_as_resolved": "26%"}, "refractive index": {"bar": "missed, with an error in a change of 4.1% among films, against a bar of 3.5% and 19% for predicting no change", "least_change_taken_as_resolved": "7%"}, "dielectric constant κ": {"bar": "missed, with an error in a change of 37% (45% among films), against a bar of 15% and 90% for predicting no change", "least_change_taken_as_resolved": "45%"}, "Tauc gap": {"bar": "missed, with an error in a change of 23%, against a bar of 9% and 39% for predicting no change", "least_change_taken_as_resolved": "26%"}, "mean bond length": {"bar": "missed, with an error in a change of 2.7% among films, against a bar of 2% and 22% for predicting no change", "least_change_taken_as_resolved": "4%"}, "mean coordination number": {"bar": "missed, with an error in a change of 13% (15% among films), against a bar of 10% and 69% for predicting no change", "least_change_taken_as_resolved": "17%"}}}, "atoms_in_the_cell": {"Mg": 14, "O": 62, "Si": 24}, "density_g_per_cm3": 2.453, "youngs_modulus_gpa": 81.694, "mean_coordination": 4.132, "mean_bond_length_angstrom": 1.774, "formation_energy_ev_per_atom": -2.966, "static_dielectric_constant": 5.46, "refractive_index": 1.523, "tauc_gap_ev": 6.031, "bulk_modulus_gpa": 64.549, "shear_modulus_gpa": 31.687, "electronic_dielectric_constant": 2.291, "hse06_gap_between_levels_at_gamma_ev": 5.161, "failures": [], "structure_from_the_learned_potential": {"cubic_cell_side_angstrom": 11.088, "positions_angstrom": {"Mg": [[10.006, 5.168, 3.409], [7.535, 5.345, 6.122], [7.398, 9.027, 3.68], [1.444, 6.994, 0.484], [2.236, 3.965, 4.192], [3.249, 10.34, 4.317], [1.248, 4.347, 9.952], [4.585, 0.935, 6.352], [0.014, 1.115, 10.644], [10.262, 9.148, 10.128], [9.239, 3.649, 8.975], [8.736, 6.633, 9.18], [5.172, 7.647, 5.516], [3.544, 6.694, 8.565]], "O": [[4.516, 7.535, 9.944], [8.303, 4.985, 10.109], [6.242, 6.172, 0.281], [9.643, 8.224, 6.025], [6.918, 3.644, 0.691], [0.25, 10.662, 9.363], [0.833, 5.43, 4.111], [8.369, 5.735, 4.341], [7.207, 0.553, 8.982], [10.714, 2.641, 7.005], [10.498, 3.589, 2.179], [0.976, 8.045, 4.876], [7.122, 1.117, 0.476], [4.371, 2.44, 7.439], [7.941, 9.427, 7.772], [6.264, 8.862, 0.499], [4.26, 0.95, 4.402], [1.722, 6.421, 9.513], [4.065, 7.919, 7.132], [10.454, 7.622, 8.956], [10.661, 1.167, 3.49], [5.629, 2.087, 2.364], [8.744, 1.334, 5.882], [10.761, 4.993, 8.85], [6.593, 7.372, 3.097], [1.854, 10.858, 3.207], [5.298, 9.972, 8.302], [10.51, 7.117, 2.894], [4.193, 7.469, 1.405], [4.083, 8.507, 3.983], [8.306, 2.26, 2.542], [6.23, 4.797, 3.097], [3.812, 5.92, 3.638], [7.95, 6.769, 7.41], [9.272, 1.807, 9.997], [4.336, 3.552, 4.291], [8.592, 8.818, 1.869], [0.06, 0.171, 1.138], [8.294, 5.611, 1.757], [8.588, 10.325, 10.78], [0.603, 9.484, 6.994], [6.483, 0.226, 6.5], [2.017, 7.379, 2.579], [3.678, 10.33, 6.254], [0.84, 2.797, 0.001], [8.492, 7.876, 10.54], [9.714, 3.33, 4.556], [1.136, 5.126, 0.779], [7.475, 10.875, 4.042], [11.051, 8.329, 0.679], [2.156, 3.139, 6.088], [8.494, 3.823, 6.976], [7.008, 8.414, 5.558], [2.654, 9.779, 8.579], [3.594, 5.056, 7.633], [1.475, 0.79, 7.34], [5.66, 5.681, 5.505], [10.646, 9.658, 3.096], [6.489, 2.174, 4.854], [1.976, 3.183, 2.508], [0.689, 6.756, 7.002], [1.921, 3.138, 8.444]], "Si": [[5.316, 7.513, 0.198], [7.464, 5.124, 0.386], [7.005, 2.303, 1.556], [8.082, 0.759, 10.323], [0.391, 11.039, 2.673], [9.364, 2.805, 6.088], [0.878, 6.971, 3.694], [5.064, 5.017, 4.18], [7.367, 5.993, 3.09], [6.756, 10.532, 7.918], [3.658, 7.402, 2.91], [7.358, 0.816, 5.209], [0.948, 3.627, 1.404], [0.368, 6.444, 8.57], [3.915, 9.454, 7.576], [9.794, 2.437, 3.131], [7.863, 8.964, 0.373], [1.186, 2.348, 7.18], [3.279, 3.554, 7.431], [5.152, 2.14, 3.89], [8.137, 8.202, 6.678], [1.237, 10.449, 8.116], [0.161, 8.129, 6.278], [10.231, 8.536, 2.049]]}}, "structure_relaxed_by_dft": {"cubic_cell_side_angstrom": 11.074, "positions_angstrom": {"Mg": [[9.985, 5.162, 3.407], [7.524, 5.326, 6.126], [7.385, 9.02, 3.665], [1.449, 6.992, 0.482], [2.229, 3.948, 4.185], [3.254, 10.326, 4.316], [1.25, 4.34, 9.943], [4.567, 0.933, 6.351], [0.021, 1.102, 10.633], [10.24, 9.127, 10.105], [9.216, 3.641, 8.979], [8.729, 6.623, 9.161], [5.16, 7.646, 5.515], [3.541, 6.682, 8.554]], "O": [[4.503, 7.529, 9.929], [8.305, 4.986, 10.102], [6.238, 6.171, 0.282], [9.631, 8.211, 6.006], [6.904, 3.649, 0.695], [0.246, 10.641, 9.359], [0.833, 5.41, 4.098], [8.36, 5.739, 4.349], [7.199, 0.561, 8.961], [10.713, 2.625, 6.977], [10.486, 3.583, 2.177], [0.982, 8.029, 4.865], [7.109, 1.121, 0.465], [4.39, 2.443, 7.432], [7.944, 9.421, 7.755], [6.251, 8.863, 0.491], [4.256, 0.948, 4.404], [1.724, 6.406, 9.503], [4.059, 7.901, 7.126], [10.443, 7.608, 8.935], [10.644, 1.168, 3.513], [5.613, 2.086, 2.358], [8.732, 1.32, 5.876], [10.75, 4.972, 8.832], [6.584, 7.37, 3.076], [1.848, 10.84, 3.22], [5.296, 9.959, 8.295], [10.495, 7.107, 2.89], [4.196, 7.458, 1.404], [4.083, 8.508, 3.979], [8.291, 2.259, 2.538], [6.227, 4.792, 3.099], [3.813, 5.924, 3.634], [7.934, 6.762, 7.398], [9.269, 1.807, 9.981], [4.323, 3.552, 4.289], [8.581, 8.81, 1.866], [0.032, 0.18, 1.158], [8.295, 5.606, 1.761], [8.58, 10.317, 10.762], [0.604, 9.465, 6.987], [6.468, 0.223, 6.482], [2.016, 7.372, 2.568], [3.667, 10.315, 6.256], [0.826, 2.794, 11.069], [8.481, 7.868, 10.521], [9.685, 3.33, 4.55], [1.128, 5.128, 0.78], [7.442, 10.871, 4.012], [11.037, 8.325, 0.677], [2.171, 3.121, 6.075], [8.486, 3.806, 6.982], [6.994, 8.414, 5.542], [2.649, 9.751, 8.584], [3.577, 5.06, 7.605], [1.487, 0.781, 7.345], [5.657, 5.677, 5.507], [10.623, 9.645, 3.113], [6.484, 2.186, 4.847], [1.982, 3.172, 2.496], [0.689, 6.736, 6.985], [1.926, 3.133, 8.432]], "Si": [[5.31, 7.511, 0.196], [7.462, 5.127, 0.391], [6.99, 2.303, 1.551], [8.074, 0.761, 10.302], [0.382, 11.026, 2.69], [9.352, 2.793, 6.081], [0.88, 6.954, 3.684], [5.058, 5.015, 4.18], [7.362, 5.992, 3.093], [6.751, 10.52, 7.9], [3.656, 7.402, 2.905], [7.341, 0.816, 5.194], [0.946, 3.624, 1.4], [0.372, 6.425, 8.555], [3.911, 9.435, 7.576], [9.779, 2.433, 3.127], [7.851, 8.956, 0.371], [1.196, 2.337, 7.168], [3.286, 3.55, 7.421], [5.141, 2.143, 3.887], [8.126, 8.192, 6.659], [1.236, 10.426, 8.112], [0.161, 8.114, 6.263], [10.218, 8.53, 2.05]]}}, "run_times": ["melt and quench on the learned potential PET-MAD-S 1.6 (with VASP's single points, to correct its pressure), 6 runs (100 to 102 atoms): 2,893 to 5,932 s each on 4 vCPUs (AMD EPYC, Intel Xeon).", "r²SCAN+rVV10 relaxation in VASP, 6 runs (100 to 102 atoms): 327 to 558 s each on 16 vCPUs (AMD EPYC).", "r²SCAN response to a field in VASP, 4 runs (100 to 102 atoms): 674 to 1,552 s each on 16 vCPUs (AMD EPYC, Intel Xeon).", "r²SCAN response to a field in VASP (again, by damped steps, as the Born charges had missed their sum rule), 2 runs (100 to 102 atoms): 2,583 to 2,955 s each on 16 vCPUs (AMD EPYC).", "r²SCAN+rVV10 force constants in VASP, 4 runs (100 to 102 atoms): 456 to 730 s each on 16 vCPUs (AMD EPYC, Intel Xeon).", "r²SCAN+rVV10 elastic constants in VASP, 6 runs (100 to 102 atoms): 575 to 1,168 s each on 16 vCPUs (AMD EPYC, Intel Xeon).", "HSE06 levels in VASP, 4 runs (100 to 102 atoms): 77 to 214 s each on 16 vCPUs (AMD EPYC, Intel Xeon).", "r²SCAN optical spectrum in VASP, 4 runs (100 to 102 atoms): 287 to 624 s each on 16 vCPUs (AMD EPYC, Intel Xeon)."]}